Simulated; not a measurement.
{"film": "amorphous In–Ga–Zn oxide (In:Ga:Zn = 2:3:1)", "defect": "one added H", "method": "Plane-wave PAW DFT in VASP 6.6.1, with the potentials In_d, Ga_d_GW, Zn, O and H, at 450 eV, in a periodic amorphous cell of about 72 metal atoms, made self-consistent at the one k-point (¼, ¼, ¼). Each run begins with a rough one in PBEsol, which in a charged cell gives a BRMIX warning, as it starts from neutral atoms. Every run is a single point at a structure that r²SCAN relaxed in our DFT code, in a cell that a learned potential had quenched. A defect's structure is a minimum from a search about one site. It needn't be the lowest there, nor its charge the stable one. The cell has one defect for about 100 O, and a uniform background cancels any charge. Its O are matched to the perfect film's by the least movement, which also names any vacant site, and a distance from the defect is from the nearest of that site and its H. r²SCAN and LAK are meta-GGAs, and HSE06 is a screened hybrid. A shift is a core electron's binding energy, as XPS sees it, less its element's mean in the perfect cell. An initial-state shift has no hole, and is that of the depth of r²SCAN's 1s level, for the metals too. A shift with the hole comes from the cost in total energy of taking an electron from one atom's O 1s, In 3d, Ga 2p or Zn 2p shell and out of the cell, while the valence electrons relax, without spin, and the atoms and the other core electrons are held. That cost less the 1s level's depth is set against its mean over eight O, or two atoms of that metal, drawn at random from the perfect cell, and the difference is added to the initial-state shift. A defect's cell is aligned with the perfect one on the levels of the half of the atoms that lie furthest from the defect. The atoms described are any hydroxyl's O, the nearest metal to any H on metal and, where electrons are trapped, the nearby metal or pair of metals whose spheres gain most s electrons in r²SCAN. Beside an H, those must also match the metals that hold the electrons in our DFT code. If that leaves no O or no metal, the most changed one is added, which is that within 4 Å whose 1s level the defect moves most, up or down. In, Ga and Zn count as bonded to O within 2.65, 2.35 and 2.5 Å, and to H within 2.45, 2.2 and 2.25, and H to O within 1.3.", "film's_making": "The film is modelled by 8 cubic, periodic and stoichiometric cells of 174 atoms, with no surface and no hydrogen of their own. A learned potential cooled each from a melt, at 10 K/ps from 1,900 to 700 K, at no pressure. r²SCAN relaxed the cells to zero pressure, though a cube keeps a shear stress of about 1 GPa, and aged them: it put a vacancy (neutral, and +2) or a proton at each O, or a hydride beside each metal atom, relaxed, undid that and relaxed again, and kept any form that was over 0.04 eV lower with no O–O or metal–metal bond. A wider search can still find lower ones. A sputtered or ALD film isn't made so, and its structure may differ.", "known_errors": "An initial-state shift can have the wrong sign beside a defect: in our first 450 or so defects, r²SCAN's hole added 0.4 to 1.0 eV at a hydroxyl, and took 0.3 to 1.0 eV from a metal with trapped electrons, 0.2 ± 0.1 from a hydride's metal and 0.1 ± 0.2 from an O beside a vacancy. Beside a charged defect that was alone, with no free carriers, the shifts would be roughly 0.2 eV higher for each positive charge and lower for each negative one, which can be 100% of them, and that isn't added. The few drawn atoms leave the zero of the shifts with a hole unsure by about 0.04 eV, or 8% of a shift of 0.5 eV. In five defects' cells, a cutoff of 600 eV or four k-points moved r²SCAN's shifts by at most 0.01 eV, or 2% of their mean size. Between gases, such shifts were within about 5% of those of PySCF with all electrons, though each metal had only two or three gases. No larger cell was tried, and no second code has repeated a film.", "lab_check": "Against hydroxyls' measured O 1s shifts in eight crystalline hydroxides and oxyhydroxides, r²SCAN's were 14% (0.16 eV) off on average, mostly too small, which passes our bar of 25%. LAK's and HSE06's were 12% off. In amorphous InGaZnO₄, ZnGa₂O₄ and ZnAl₂O₄, seven separations of O 1s from a metal's line, less the same in that metal's own oxide, were 92% (0.23 eV) off in r²SCAN, which misses that bar, though the sources themselves scatter by 0.1 to 0.3 eV. The shifts of metal–metal bonds in GaSe and InSe had the right sign and were 33% too small, but are too few for a test. No shift at a vacancy or a hydride was checked.", "series": "XPS shifts: added H atoms in amorphous In–Ga–Zn oxide (In:Ga:Zn = 2:3:1)", "cell": {"name": "cell 7, site 98", "atoms_with_no_defect": "In24 Ga36 Zn12 O102", "side_Å": 12.98, "film's_density_g/cm³": 5.81}, "charge": "−1", "hydrogen_is": "H on metal", "atoms_within_4_Å_of_the_defect_or_described_below,_by_their_numbers_in_this_cell,_xyz_in_Å": "H 174: 0.00 0.00 0.00; Ga 28: -0.42 0.02 -1.61; Zn 62: -0.70 0.50 1.45; Ga 50: 2.21 0.67 0.99; O 98: 1.36 2.14 0.23; O 109: -1.96 -0.97 -1.32; O 87: 1.10 0.20 2.40; O 105: 1.14 -0.06 -2.60; O 111: -0.88 1.75 -2.07; O 155: -1.37 -1.13 2.35; O 90: 1.10 -2.41 1.39; O 114: 3.16 -0.40 -0.09; O 112: -1.54 1.99 2.30; O 96: -3.12 1.57 -0.03; In 2: -0.91 -3.01 1.59; In 22: 0.36 3.32 -1.39; Ga 25: -3.40 0.27 -1.22; Zn 64: 3.05 -0.32 -1.95; Ga 51: 1.97 -1.73 2.87", "about_this_form": ["This form came from a search for H on metal, which usually isn't the lowest at this charge: in r²SCAN a hydroxyl beside a metal–metal bond is often lower.", "The film doesn't go back once this defect is undone, so its changes include a lasting rearrangement."], "atoms": [{"line": "O 1s of atom 98", "is": "the most changed O within 4 Å", "neighbours_(and_how_many_O_each_metal_has)": "Ga at 1.86 Å (4 O), Ga at 1.93 Å (5 O), In at 2.24 Å (6 O)", "from_the_defect_Å": 2.55, "in_the_perfect_film": "Ga at 1.88 Å (4 O), Ga at 1.95 Å (4 O), Zn at 2.06 Å (4 O), In at 2.54 Å (6 O)", "moved_from_there_Å": 1.45, "initial-state_shift_in_r²SCAN_eV": -0.22, "of_which_the_change_from_the_perfect_film_eV": -0.78, "shift_with_the_hole_eV": {"r²SCAN": -0.24, "LAK": -0.22, "HSE06": -0.24}}, {"line": "Ga 2p of atom 28", "is": "the nearest metal to an H on metal", "neighbours": "O at 1.84, 1.84 and 1.86 Å; H at 1.67 Å; nearest metal Ga at 3.01 Å", "from_the_defect_Å": 1.67, "in_the_perfect_film": "O at 1.81, 1.83, 1.84 and 1.95 Å; nearest metal Zn at 2.97 Å", "moved_from_there_Å": 0.25, "initial-state_shift_in_r²SCAN_eV": 0.29, "of_which_the_change_from_the_perfect_film_eV": 0.22, "shift_with_the_hole_eV": {"r²SCAN": 0.06, "LAK": 0.03, "HSE06": 0.12}}], "other_atoms_within_4_Å": {"columns": "the atom (and its neighbours), its distance from the defect in Å, its initial-state shift in r²SCAN, and the change in that from the perfect film, in eV", "rows": ["Zn 62 (3 O and 1 H, was 4 O) 1.69 0.71 0.54", "Ga 50 (4 O) 2.51 0.03 0.02", "O 109 (InGa2, was Ga2) 2.55 -0.22 -0.27", "O 87 (InGa2Zn, was InGa2) 2.64 0.01 0.57", "O 105 (InGaZn) 2.83 -0.04 0.05", "O 111 (In2Ga) 2.85 -0.07 -0.04", "O 155 (InGaZn2) 2.95 0.21 0.02", "O 90 (InGa2) 2.99 -0.20 0.05", "O 114 (InGaZn) 3.18 0.02 0.08", "O 112 (InGaZn) 3.42 -0.04 0.20", "O 96 (Ga2, was Ga2Zn) 3.49 -0.67 -0.77", "In 2 (5 O) 3.53 -0.31 0.00", "In 22 (6 O) 3.62 -0.09 -0.32", "Ga 25 (4 O) 3.62 -0.26 -0.33", "Zn 64 (4 O) 3.63 -0.10 0.07", "Ga 51 (5 O) 3.88 0.12 0.29"]}, "initial-state_shifts_in_r²SCAN_of_the_cell's_102_O": {"mean_change_from_the_perfect_film_of_the_10_within_4_Å_eV": -0.09, "greatest_eV": {"here": 0.79, "at_the_same_sites_in_the_perfect_film": 0.7}, "number_over_+0.8_eV": {"here": 0, "at_the_same_sites_in_the_perfect_film": 0}}, "rough_addition_to_the_shifts_beside_the_defect_if_it_were_alone,_with_no_background_or_free_carriers,_as_a_point_charge_in_the_film's_calculated_static_permittivity_eV": -0.2, "mean_seconds_for_one_hole_on_16_vCPUs,_with_the_last_two_starting_from_r²SCAN's_orbitals": {"the start in PBEsol": 224, "r²SCAN": 314, "LAK": 422, "HSE06": 2282}, "run_times": ["r²SCAN ground state, with core levels and field gradients, in VASP, 2 runs (174 to 175 atoms): 748 to 882 s each on 16 vCPUs (AMD EPYC).", "single points with a core hole in r²SCAN, then LAK, then HSE06, in VASP, 2 runs (175 atoms): 3,200 to 3,287 s each on 16 vCPUs (AMD EPYC, Intel Xeon).", "LAK ground state, with core levels and field gradients, in VASP (175 atoms): 745 s on 16 vCPUs (AMD EPYC).", "HSE06 ground state, with core levels and field gradients, in VASP (175 atoms): 7,384 s on 16 vCPUs (Intel Xeon)."]}